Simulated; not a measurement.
{"formula": "MgCd4S5", "space_group": "R3m", "property": "doping limits", "method": {"name": "r²SCAN+rVV10 supercells of the charged native defects, at one k-point, corrected for their size, and set against HSE06's band edges", "program": "VASP 6.6.1, with our DFT code for the band edges and the permittivity, and pydefect 0.10.1 for the correction", "known_error": "Where two crystals' limits differed by 0.75 eV or more, the one with the lower value had reached the higher measured carrier density in 26 of 26 p-type pairs, mostly against three oxides, and 36 of 47 n-type ones, and in wide gaps the limits can be too hopeful by 0.7 eV or more."}, "notes": ["A limit is the Fermi level at which the first of these native defects costs nothing, and says nothing of whether a dopant dissolves or is shallow.", "The remaining notes are on the crystal's structure and ground state.", "The gap in r²SCAN+rVV10 is typically 20 to 30% too narrow, by our tests."], "structure": {"cell": {"a": 4.108, "c": 50.325}, "sites": [["Mg", "3a", 0, 0, 0], ["Cd", "3a", 0, 0, 0.2], ["Cd", "3a", 0, 0, 0.398], ["Cd", "3a", 0, 0, 0.6008], ["Cd", "3a", 0, 0, 0.7991], ["S", "3a", 0, 0, 0.1497], ["S", "3a", 0, 0, 0.3476], ["S", "3a", 0, 0, 0.5506], ["S", "3a", 0, 0, 0.7488], ["S", "3a", 0, 0, 0.9515]], "relaxed_in": "r²SCAN+rVV10", "starting_structure": "a calculated one from the Alexandria database"}, "values": {"host_band_gap_eV": 2.39, "p_type_limit_above_valence_band_eV": 0.02, "n_type_limit_below_conduction_band_eV": -0.67, "growth_for_these_limits": "the best for each doping"}, "ground_state": {"method": "r²SCAN+rVV10", "program": "our DFT code", "energy_above_hull_meV_per_atom": 16, "magnetic_order": "none"}, "notes_on_the_results": {"notes": ["The limits are from vacancies of Mg, Cd and S; interstitial Mg, Cd and S; the antisites S on Mg, S on Cd, Mg on S and Cd on S. Of the sites of Cd and S, only three each were calculated. Net charges are in brackets, with any spin. With its electrons paired, each is taken at its usual charges, or, if it has none, at growing charges of both signs, up to one that is too great for it, and beyond 4 only as far as its ions' full charges lead. Unpaired electrons are tried where one of those states has a level for them. A listed state needn't be the defect's stable one anywhere in the gap, and at a high charge may include carriers that the host traps beside it. The supercell has 70 atoms, and its images lie 10.9 Å apart. There, at one mean-value k-point, away from Γ, VASP relaxed 99 defect structures with PBEsol, and then, with r²SCAN+rVV10, each defect's best at each charge that it held. A relaxation stops, often at its first step in the second functional, once it is predicted to gain under 4 meV more in the first or 8 meV in the second, and that gain is counted. One that runs out of steps may have up to 50 meV left. The size correction (after Kumagai and Oba) uses a static permittivity of 8.2 to 8.3 by axis.", "Aligned by the mean electrostatic potential, HSE06's valence-band top lies 0.38 eV below r²SCAN+rVV10's, and its conduction-band bottom 0.24 eV above r²SCAN+rVV10's, whose gap is 1.77 eV with the supercell's settings. The chemical potentials are bounded by the crystal's competing phases, calculated in our DFT code with r²SCAN+rVV10 at 0 K. Any lower form of its own formula is ignored. These energies put the crystal 16 meV per atom above its competing phases of other formulas, which is within the functional's error, so it is taken as level with them, which narrows the chemical potentials' range or fixes them.", "p-type limit: 0.02 eV, counted from the valence-band top into the gap. With the Fermi level there, interstitial Mg (2+) costs nothing. By HSE06's edges that is too near the edge to tell whether p-type doping is hindered. This is with chemical potentials, counted from the elements at 0 K, of −3.40 eV for Mg, −1.57 eV for Cd and 0.00 eV for S, in equilibrium with elemental S, solid CdS from the Materials Project and solid MgS from the Materials Project.", "In that growth, with the Fermi level at the valence-band top, the formation energies, in the order in which the donors would pin it, are −0.04 eV for interstitial Mg (2+), 0.26 eV for interstitial Cd (2+), 0.68 eV for the S vacancy (2+), 1.17 eV for S on Mg (2+), 2.36 eV for Cd on S (4+), 1.22 eV for S on Cd (2+), 2.49 eV for Mg on S (4+), 2.31 eV for Cd on S (3+, spin 1/2), 2.93 eV for Mg on S (3+, spin 1/2), 1.19 eV for S on Mg (+, spin 1/2), 2.39 eV for Cd on S (2+), 1.39 eV for S on Cd (+, spin 1/2), 3.06 eV for Mg on S (2+), 2.19 eV for the S vacancy (+, spin 1/2), 2.74 eV for interstitial Cd (+, spin 1/2), 3.99 eV for Cd on S (+, spin 1/2) and 4.88 eV for Mg on S (+, spin 1/2). Where a defect costs more at a greater charge, by these energies it never takes that charge with the Fermi level in the gap. Interstitial Mg (2+) has 4 S at 2.39 to 2.42 Å.", "n-type limit: −0.67 eV, counted from the conduction-band bottom into the gap, and so inside the band. Only with the Fermi level there would the Cd vacancy (2−) cost nothing. This is with chemical potentials, counted from the elements at 0 K, of −1.83 eV for Mg, 0.00 eV for Cd and −1.57 eV for S, in equilibrium with elemental Cd, solid CdS from the Materials Project and solid MgS from the Materials Project.", "In that growth, with the Fermi level at the conduction-band bottom, the formation energies, in the order in which the acceptors would pin it, are 1.34 eV for the Cd vacancy (2−), 1.40 eV for the Mg vacancy (2−), 1.62 eV for the S vacancy (2−), 1.28 eV for the S vacancy (−, spin 1/2), 3.07 eV for interstitial S (2−), 6.24 eV for Cd on S (4−), 3.18 eV for Cd on S (2−), 3.88 eV for S on Mg (2−), 4.42 eV for Mg on S (2−), 2.62 eV for the Cd vacancy (−, spin 1/2), 2.82 eV for Cd on S (−, spin 1/2), 2.85 eV for the Mg vacancy (−, spin 1/2), 3.21 eV for interstitial S (−, spin 1/2), 3.80 eV for Mg on S (−, spin 1/2) and 4.37 eV for S on Mg (−, spin 1/2). Where a defect costs more at a greater charge, by these energies it never takes that charge with the Fermi level in the gap. Around the Cd vacancy (2−), its 4 nearest S (at first 2.53 Å away) move about 0.25 Å inwards.", "S on Mg (4+), S on Mg (3+), S on Cd (4+) and S on Cd (3+) are left out, since each doesn't hold that charge here, and takes electrons from the valence band or from distant atoms. Interstitial Mg (+), S on Mg (4−), S on Mg (3−), Mg on S (4−), Mg on S (3−) and Cd on S (3−) are left out, since each doesn't hold that charge here, and gives electrons to the conduction band or to distant atoms. Whether a defect holds a charge was tested only in PBEsol or r²SCAN, so a state that is left out might be held with the Fermi level between r²SCAN's band edge and HSE06's. Both limits lie beyond r²SCAN's own band edges, so such a state could pin the Fermi level sooner. A hole or an electron in a wide orbital that is made of a band's own states is taken to move with that band's edge from r²SCAN to HSE06. The formation energies above include that change, which is 0.24 eV for interstitial Cd (+, spin 1/2)."]}, "run_times": {"this_property": ["Our DFT code, r²SCAN single point, 2 runs (10 atoms): 7 s (49 k-points) and 14 s (196 k-points) on 4 vCPUs (AMD EPYC).", "Our DFT code, r²SCAN single point with band energies, 3 runs (10 atoms): from 8 s (49 k-points, bands at 3 k-points) to 14 s (49 k-points, bands at 28 k-points) on 4 vCPUs (AMD EPYC), summing to 35 s.", "Our DFT code, HSE06 single point (10 atoms, 49 k-points): 30 s on 16 vCPUs (AMD EPYC).", "Our DFT code, r²SCAN DFPT Γ-point phonons, permittivity and Born charges with their ground state (10 atoms, 100 k-points, further k-points of its own for the field's response): 67 s on 16 vCPUs (AMD EPYC).", "pydefect, finite-size charge corrections, 132 runs: 2 to 4 s each on 4 vCPUs, summing to 5.0 min.", "Its runs, timed or not, include those on the perfect crystal, and any on an element, but not those behind its hull of competing phases."]}}